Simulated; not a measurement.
{"formula": "La2Pd2O5", "space_group": "P4_2/m", "property": "electronic permittivity and Born charges", "method": {"name": "HSE06 perturbation theory, with the ions held, on the structure from r²SCAN", "program": "dft", "known_error": "In our tests of HSE06 on 19 crystals without moments, the electronic permittivity was typically 2% from the measured one, and at worst 35% too low."}, "notes": ["Those differ slightly, which adds to the error of any difference between the runs, and can by itself fail a check.", "The indices and the reflectance, at normal incidence, hold well below the gap and above the vibrations, and the polarisability is by Clausius and Mossotti's relation. A single permittivity is a mean over directions, and the single index and the reflectance follow from the mean electronic permittivity. The principal indices are listed lowest first, and the birefringence is their spread.", "Tensors have x along a and y in the plane of a and b, and a Born tensor is that of the atom at its site's listed position, with a row for each direction of the field. An element's sites are numbered in the structure's order.", "The structure's stability wasn't tested in HSE06.", "The remaining notes are on the crystal's structure and ground state.", "In our tests on compounds of Rh, Ir, Pd, Pt or Au with oxygen or a halogen, the gap in r²SCAN was typically 30 to 50% narrower than HSE06's, which may itself be too wide."], "caution": "Some of these results are doubtful; see the notes after them.", "values": {"electronic_permittivity": 5.54, "refractive_index": 2.35, "principal_refractive_indices": [2.263, 2.263, 2.523], "birefringence": 0.26, "reflectance_below_the_gap": 0.163, "electronic_polarisability_Å3_per_formula_unit": 18.2, "electronic_permittivity_tensor": [[5.12, 0, 0], [0, 5.12, 0], [0, 0, 6.37]], "born_charges_e": [{"site": "La", "mean": 4.52, "tensor": [[5.11, 0.61, 0], [0.53, 4.25, 0], [0, 0, 4.22]]}, {"site": "Pd", "mean": 1.13, "tensor": [[1.15, 0.91, 0], [0.85, 0.15, 0], [0, 0, 2.09]]}, {"site": "O1", "mean": -3.01, "tensor": [[-3.11, -0.1, 0], [0.1, -3.11, 0], [0, 0, -2.82]]}, {"site": "O2", "mean": -2.07, "tensor": [[-1.86, 0.09, -0.19], [0.1, -1.91, 0.05], [-0.13, 0.45, -2.45]]}]}, "structure": {"cell": {"a": 6.711, "c": 5.625}, "sites": [["La", "4j", 0.1078, 0.2632, 0], ["Pd", "4j", 0.4052, 0.6898, 0], ["O", "2e", 0, 0, 0.25], ["O", "8k", 0.2018, 0.5944, 0.2423]], "relaxed_in": "r²SCAN", "starting_structure": "a measured one from the Crystallography Open Database"}, "ground_state": {"method": "r²SCAN", "program": "dft", "energy_above_hull_meV_per_atom": 0, "magnetic_order": "none"}, "notes_on_the_results": {"notes": ["The field's k-mesh was a little too coarse. So HSE06's response is corrected by two thirds of the change that r²SCAN shows from that mesh to a converged one, since HSE06's electronic permittivity changed by about that share in our tests. Uncorrected, the mean electronic permittivity is 5.42.", "Where the gap without exact exchange is narrow or closed, as it is here, HSE06's electronic permittivity can be far off."]}, "run_times": {"this_property": ["HSE06 single point (18 atoms, 16 k-points): 18 s on 16 vCPUs (AMD EPYC).", "HSE06 DFPT permittivity and Born charges with their ground state (18 atoms, 16 k-points): 7.7 min on 16 vCPUs (AMD EPYC).", "r²SCAN DFPT permittivity and Born charges with their ground state (18 atoms, 16 k-points): 48 s on 16 vCPUs (AMD EPYC).", "r²SCAN DFPT permittivity and Born charges with their ground state (18 atoms, 54 k-points, further k-points of its own for the field's response): 22 s on 16 vCPUs (AMD EPYC).", "Together these used 2.4 vCPU-hours."]}}